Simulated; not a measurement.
{"formula": "SrLaCuSi3", "space_group": "Fmmm", "property": "relaxed structure and formation energy", "method": {"name": "r²SCAN", "program": "dft", "known_error": "On alloys and other crystals with few anions or none in our tests, it missed measured formation enthalpies by 0.05 eV per atom and volumes by 1.5% on average. Its competing phases and elements may have used any of our builds. Put on one zero, their energies agreed within 0.13 meV per atom in nine of ten, but about one magnetic run in fifty ended in another state."}, "notes": ["A learned potential took the relaxation's first steps, and DFT finished it. No distortion of lower symmetry was looked for, except any that an order of spins or orbitals brings, so the crystal may be unstable against one.", "The hull is built from a list of measured and predicted phases of these elements, in the same method. Most of those were relaxed by a learned potential and then loosely by DFT, which in a few left the potential's cell as it was.", "In our tests the cohesive energies of 22 transition metals missed by 0.4 eV per atom on average, and a compound carries its elements' errors in proportion.", "The states at the Fermi level are averaged over about 0.1 eV.", "A label such as Si1 counts that element's sites, in the structure's order."], "structure": {"cell": {"a": 8.2, "b": 9.099, "c": 14.149}, "sites": [["Sr", "8h", 0, 0.2458, 0], ["La", "8f", 0.25, 0.25, 0.25], ["Cu", "8i", 0, 0, 0.334], ["Si", "8i", 0, 0, 0.1705], ["Si", "16n", 0.2459, 0, 0.4143]], "relaxed_in": "r²SCAN", "before_relaxation": {"source": "a calculated one from the Open Quantum Materials Database", "space_group": "Fmmm", "cell": {"a": 8.222, "b": 9.005, "c": 14.188}, "sites": [["Sr", "8h", 0, 0.2448, 0], ["La", "8f", 0.25, 0.25, 0.25], ["Cu", "8i", 0, 0, 0.3338], ["Si", "8i", 0, 0, 0.1696], ["Si", "16n", 0.2463, 0, 0.4146]]}}, "values": {"formation_energy_eV_per_atom": -0.653, "energy_above_hull_meV_per_atom": 27, "cohesive_energy_eV_per_atom": 4.59, "band_gap_eV": 0.0, "states_at_fermi_level_per_eV_per_atom": 0.41, "unenhanced_sommerfeld_coefficient_mJ_per_K2_per_mol_of_atoms": 0.96, "density_g_per_cm3": 4.71, "volume_Å3_per_atom": 21.99, "magnetic_order": "none", "dimensions_of_bonding": 3, "is_polar": false, "nearest_neighbours_Å": {"Cu–Si": 2.31, "La–Si": 3.25, "Sr–Si": 3.29}, "neighbours": {"Sr": "10 Si (6 at 3.29 and 4 at 3.30 Å) and 2 Cu at 3.30 Å", "La": "8 Si (4 at 3.25 and 4 at 3.26 Å) and 4 Cu at 3.28 Å", "Cu": "3 Si at 2.31 Å, 4 La at 3.28 Å and 2 Sr at 3.30 Å", "Si1": "1 Cu at 2.31 Å, 2 Si at 2.40 Å, 4 La at 3.26 Å and 2 Sr at 3.29 Å", "Si2": "1 Cu at 2.31 Å, 2 Si at 2.40 and 2.42 Å, 2 La at 3.25 Å and 4 Sr (2 at 3.29 and 2 at 3.30 Å)"}, "lowest_mixture_of_other_formulas": [{"formula": "La2CuSi3", "space_group": "Fmmm", "share_of_atoms": 0.5, "formation_energy_eV_per_atom": -0.811, "structure_is_from": "Alexandria"}, {"formula": "Sr2CuSi3", "space_group": "Fmmm", "share_of_atoms": 0.5, "formation_energy_eV_per_atom": -0.549, "structure_is_from": "OQMD"}], "energy_above_that_mixture_meV_per_atom": 27}, "notes_on_the_results": {"notes": ["The formation energy is relative to fcc Sr (ferromagnetic in r²SCAN, unlike the real metal; the moments lower that metal by about 8 meV per Sr atom), double hcp La, fcc Cu and diamond Si.", "Another structure of this formula, one from OQMD in space group Fmmm too but with its atoms arranged differently, lies 16 meV per atom below the crystal. That structure has a formation energy of −0.670 eV per atom and 21.9 Å³ per atom, and is listed with 12 atoms in its primitive cell. On its own mesh of k-points, that structure's gap is zero in r²SCAN.", "No lower state came from starting with parallel or opposed spins."]}, "run_times": {"relaxation_and_ground_state": ["The learned potential PET-MAD, first guess at the structure, which DFT may not use (12 atoms): 15 s on 4 vCPUs (AMD EPYC).", "r²SCAN single point, 7 runs (12 atoms): from 16 s (144 k-points, light settings) to 48 s (147 k-points, spin-polarised, light settings) on 4 vCPUs (Intel Xeon), summing to 3.4 min.", "r²SCAN single point, 5 runs: from 13 s to 18 s (both of those: 24 atoms, 72 k-points, spin-polarised, light settings) on 16 vCPUs, summing to 75 s.", "r²SCAN relaxation (12 atoms, 144 k-points, 5 steps): 7 s on 16 vCPUs (AMD EPYC).", "r²SCAN single point with band energies (12 atoms, 189 k-points, bands at 160 k-points): 14 s on 16 vCPUs (AMD EPYC).", "Together these used 40 vCPU-minutes."]}}